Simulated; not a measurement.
{"material": "amorphous Sc₀.₆La₀.₄O₁.₅ on 4H-SiC", "family": "amorphous insulators on GaN and silicon carbide", "design": {"channel": "4H-SiC", "host": "Sc", "guest": "La", "share": 0.4, "nitrogen": 0}, "what": "one periodic stack of amorphous Sc₀.₆La₀.₄O₁.₅ and 4H-SiC(0001), with two interfaces", "formula": "La15Sc23C120H24O69Si120", "method": "Quenched from the melt with the learned potential PET-MAD, and partly relaxed in r²SCAN with the channel's inner planes held. The barriers use this stack's line-up, HSE06 edges for the channel, and dielectric-dependent PBE0 edges for the vibrating glass. The channel is two mirrored halves, whose backs are capped with hydrogen and face each other across a gap.", "check_against_measurements": {"summary": "Barriers for holes were compared with 18 photoemission values from three groups, mostly of simple oxides on GaN. A change of insulator within one group's values was 0.63 eV off, against 1.03 eV for predicting no change, but among the metal oxides alone it was hardly better than predicting no change. Barriers for electrons failed the same check (1.6 eV off, no better than no change), and oxynitrides, the interface's own dipole and the other properties are unchecked.", "properties": {"barrier for holes": {"bar": "missed, with an error in a change of 0.63 eV, where 0.5 was allowed and predicting no change gives 1.03", "least_change_taken_as_resolved": "0.65 eV"}}, "failed": {"barrier for electrons": "an error in a change of 1.63 eV, against a bar of 0.50 and 1.60 for predicting no change"}}, "known_limit": "Against 12 measured cases on GaN and SiC, ten of this method's conduction edges were within about 0.8 eV, as often high as low. MgO's was about 3 eV too low, and that of an oxide of Al and Ti 1.5 eV too high. So a change in the barrier for electrons between insulators was no better than predicting none.", "caveats": ["By our own rule, a cell is partly crystallised if its cations' strongest Bragg peak is over half a perfect crystal's. Glassy ones have 0.15 to 0.4 of it, and some lie between.", "The hybrid's gaps of these glasses can miss those of real films by about 2 eV either way. Silica's is 9.9 eV against a measured 8.9 (Afanas'ev and Stesmans, 2000), and MgO's barriers on GaN are 2.3 eV for holes and 0.1 for electrons, against a measured 1.2 and 2.8 (Supardan and colleagues, 2019)."], "quench_ps": 13.8, "partly_crystallised": false, "strongest_bragg_peak_of_the_cations": 0.328, "barriers_ev": {"electrons": 0.606, "holes": 1.877}, "r2scan_gap_at_one_k_point_ev": 1.845, "largest_force_left_ev_angstrom": 0.051, "structure_from_learned_potential": {"lattice_angstrom": [[9.228, 5.328, 0.0], [-9.228, 5.328, 0.0], [0.0, 0.0, 44.915]], "sites_fractional": [["Si", 0.9994, 0.4992, 0.6116], ["Si", 0.1676, 0.8317, 0.6102], ["Si", 0.0002, 0.9983, 0.6087], ["Si", 0.1697, 0.3347, 0.6121], ["Si", 0.3343, 0.6691, 0.6127], ["Si", 0.3312, 0.1653, 0.606], ["Si", 0.5009, 0.4993, 0.6122], ["Si", 0.6663, 0.8329, 0.6112], ["Si", 0.4993, 0.0036, 0.6113], ["Si", 0.6674, 0.3323, 0.6132], ["Si", 0.8342, 0.6664, 0.6103], ["Si", 0.8344, 0.1706, 0.6106], ["C", 0.1667, 0.6651, 0.5967], ["C", 0.3326, 0.9983, 0.5955], ["C", 0.1658, 0.1677, 0.5953], ["C", 0.3355, 0.502, 0.5977], ["C", 0.5004, 0.8358, 0.5974], ["C", 0.5021, 0.3336, 0.597], ["C", 0.6667, 0.6664, 0.5966], ["C", 0.8326, 0.0006, 0.5967], ["C", 0.6662, 0.168, 0.5967], ["C", 0.832, 0.498, 0.5972], ["C", 0.0011, 0.8319, 0.5955], ["C", 0.0028, 0.335, 0.5966], ["Si", 0.1666, 0.6658, 0.5547], ["Si", 0.3333, 0.9997, 0.5537], ["Si", 0.1665, 0.1672, 0.5536], ["Si", 0.3336, 0.5007, 0.5551], ["Si", 0.4999, 0.8337, 0.5549], ["Si", 0.5008, 0.3337, 0.5544], ["Si", 0.6663, 0.6666, 0.5546], ["Si", 0.8325, 0.9999, 0.5544], ["Si", 0.6666, 0.1672, 0.5546], ["Si", 0.8328, 0.4991, 0.5548], ["Si", 0.0001, 0.8325, 0.554], ["Si", 0.0008, 0.334, 0.5547], ["C", 0.1667, 0.5, 0.5402], ["C", 0.3333, 0.8333, 0.5402], ["C", 0.1667, 1.0, 0.5402], ["C", 0.3333, 0.3333, 0.5402], ["C", 0.5, 0.6667, 0.5402], ["C", 0.5, 0.1667, 0.5402], ["C", 0.6667, 0.5, 0.5402], ["C", 0.8333, 0.8333, 0.5402], ["C", 0.6667, 1.0, 0.5402], ["C", 0.8333, 0.3333, 0.5402], ["C", 0.0, 0.6667, 0.5402], ["C", 0.0, 0.1667, 0.5402], ["Si", 0.1667, 0.5, 0.498], ["Si", 0.3333, 0.8333, 0.498], ["Si", 0.1667, 1.0, 0.498], ["Si", 0.3333, 0.3333, 0.498], ["Si", 0.5, 0.6667, 0.498], ["Si", 0.5, 0.1667, 0.498], ["Si", 0.6667, 0.5, 0.498], ["Si", 0.8333, 0.8333, 0.498], ["Si", 0.6667, 1.0, 0.498], ["Si", 0.8333, 0.3333, 0.498], ["Si", 0.0, 0.6667, 0.498], ["Si", 0.0, 0.1667, 0.498], ["C", 0.1667, 0.6667, 0.484], ["C", 0.3333, 0.0, 0.484], ["C", 0.1667, 0.1667, 0.484], ["C", 0.3333, 0.5, 0.484], ["C", 0.5, 0.8333, 0.484], ["C", 0.5, 0.3333, 0.484], ["C", 0.6667, 0.6667, 0.484], ["C", 0.8333, 0.0, 0.484], ["C", 0.6667, 0.1667, 0.484], ["C", 0.8333, 0.5, 0.484], ["C", 0.0, 0.8333, 0.484], ["C", 0.0, 0.3333, 0.484], ["Si", 0.1667, 0.6667, 0.442], ["Si", 0.3333, 0.0, 0.442], ["Si", 0.1667, 0.1667, 0.442], ["Si", 0.3333, 0.5, 0.442], ["Si", 0.5, 0.8333, 0.442], ["Si", 0.5, 0.3333, 0.442], ["Si", 0.6667, 0.6667, 0.442], ["Si", 0.8333, 0.0, 0.442], ["Si", 0.6667, 0.1667, 0.442], ["Si", 0.8333, 0.5, 0.442], ["Si", 0.0, 0.8333, 0.442], ["Si", 0.0, 0.3333, 0.442], ["C", 1.0, 0.5, 0.4281], ["C", 0.1667, 0.8333, 0.4281], ["C", 0.0, 0.0, 0.4281], ["C", 0.1667, 0.3333, 0.4281], ["C", 0.3333, 0.6667, 0.4281], ["C", 0.3333, 0.1667, 0.4281], ["C", 0.5, 0.5, 0.4281], ["C", 0.6667, 0.8333, 0.4281], ["C", 0.5, 1.0, 0.4281], ["C", 0.6667, 0.3333, 0.4281], ["C", 0.8333, 0.6667, 0.4281], ["C", 0.8333, 0.1667, 0.4281], ["Si", 1.0, 0.5, 0.3859], ["Si", 0.1667, 0.8333, 0.3859], ["Si", 0.0, 0.0, 0.3859], ["Si", 0.1667, 0.3333, 0.3859], ["Si", 0.3333, 0.6667, 0.3859], ["Si", 0.3333, 0.1667, 0.3859], ["Si", 0.5, 0.5, 0.3859], ["Si", 0.6667, 0.8333, 0.3859], ["Si", 0.5, 1.0, 0.3859], ["Si", 0.6667, 0.3333, 0.3859], ["Si", 0.8333, 0.6667, 0.3859], ["Si", 0.8333, 0.1667, 0.3859], ["C", 0.1667, 0.6667, 0.3719], ["C", 0.3333, 0.0, 0.3719], ["C", 0.1667, 0.1667, 0.3719], ["C", 0.3333, 0.5, 0.3719], ["C", 0.5, 0.8333, 0.3719], ["C", 0.5, 0.3333, 0.3719], ["C", 0.6667, 0.6667, 0.3719], ["C", 0.8333, 0.0, 0.3719], ["C", 0.6667, 0.1667, 0.3719], ["C", 0.8333, 0.5, 0.3719], ["C", 0.0, 0.8333, 0.3719], ["C", 0.0, 0.3333, 0.3719], ["H", 0.1667, 0.6667, 0.348], ["H", 0.3333, 0.0, 0.348], ["H", 0.1667, 0.1667, 0.348], ["H", 0.3333, 0.5, 0.348], ["H", 0.5, 0.8333, 0.348], ["H", 0.5, 0.3333, 0.348], ["H", 0.6667, 0.6667, 0.348], ["H", 0.8333, 0.0, 0.348], ["H", 0.6667, 0.1667, 0.348], ["H", 0.8333, 0.5, 0.348], ["H", 0.0, 0.8333, 0.348], ["H", 0.0, 0.3333, 0.348], ["Si", 0.0011, 0.4986, 0.9992], ["Si", 0.163, 0.8303, 0.9992], ["Si", 0.0053, 0.0038, 0.9996], ["Si", 0.1673, 0.3359, 0.0], ["Si", 0.3345, 0.6696, 0.0002], ["Si", 0.3366, 0.1713, 0.9994], ["Si", 0.5001, 0.5032, 0.001], ["Si", 0.6651, 0.8358, 0.9999], ["Si", 0.4991, 0.0024, 0.0001], ["Si", 0.6696, 0.3373, 0.0002], ["Si", 0.8327, 0.6729, 0.9998], ["Si", 0.8343, 0.1685, 0.9999], ["C", 0.1661, 0.6658, 0.0135], ["C", 0.3315, 0.0007, 0.0129], ["C", 0.1702, 0.1711, 0.0136], ["C", 0.3329, 0.5022, 0.0142], ["C", 0.4997, 0.8366, 0.0141], ["C", 0.5027, 0.3366, 0.014], ["C", 0.6658, 0.6698, 0.0141], ["C", 0.8349, 0.0019, 0.0131], ["C", 0.6672, 0.1687, 0.0136], ["C", 0.8359, 0.5043, 0.013], ["C", 0.0005, 0.8355, 0.0141], ["C", 0.0001, 0.3334, 0.014], ["Si", 0.1664, 0.6665, 0.0558], ["Si", 0.3327, 0.9999, 0.0556], ["Si", 0.1674, 0.1674, 0.0558], ["Si", 0.333, 0.5003, 0.0562], ["Si", 0.4999, 0.834, 0.0561], ["Si", 0.5004, 0.3337, 0.0561], ["Si", 0.6667, 0.6673, 0.0561], ["Si", 0.8338, 0.0003, 0.0557], ["Si", 0.6668, 0.1668, 0.056], ["Si", 0.8339, 0.501, 0.0557], ["Si", 0.0001, 0.8336, 0.0559], ["Si", 0.0, 0.3333, 0.0561], ["C", 0.1667, 0.5, 0.07], ["C", 0.3333, 0.8333, 0.07], ["C", 0.1667, 1.0, 0.07], ["C", 0.3333, 0.3333, 0.07], ["C", 0.5, 0.6667, 0.07], ["C", 0.5, 0.1667, 0.07], ["C", 0.6667, 0.5, 0.07], ["C", 0.8333, 0.8333, 0.07], ["C", 0.6667, 1.0, 0.07], ["C", 0.8333, 0.3333, 0.07], ["C", 0.0, 0.6667, 0.07], ["C", 0.0, 0.1667, 0.07], ["Si", 0.1667, 0.5, 0.1121], ["Si", 0.3333, 0.8333, 0.1121], ["Si", 0.1667, 1.0, 0.1121], ["Si", 0.3333, 0.3333, 0.1121], ["Si", 0.5, 0.6667, 0.1121], ["Si", 0.5, 0.1667, 0.1121], ["Si", 0.6667, 0.5, 0.1121], ["Si", 0.8333, 0.8333, 0.1121], ["Si", 0.6667, 1.0, 0.1121], ["Si", 0.8333, 0.3333, 0.1121], ["Si", 0.0, 0.6667, 0.1121], ["Si", 0.0, 0.1667, 0.1121], ["C", 0.1667, 0.6667, 0.1262], ["C", 0.3333, 0.0, 0.1262], ["C", 0.1667, 0.1667, 0.1262], ["C", 0.3333, 0.5, 0.1262], ["C", 0.5, 0.8333, 0.1262], ["C", 0.5, 0.3333, 0.1262], ["C", 0.6667, 0.6667, 0.1262], ["C", 0.8333, 0.0, 0.1262], ["C", 0.6667, 0.1667, 0.1262], ["C", 0.8333, 0.5, 0.1262], ["C", 0.0, 0.8333, 0.1262], ["C", 0.0, 0.3333, 0.1262], ["Si", 0.1667, 0.6667, 0.1682], ["Si", 0.3333, 0.0, 0.1682], ["Si", 0.1667, 0.1667, 0.1682], ["Si", 0.3333, 0.5, 0.1682], ["Si", 0.5, 0.8333, 0.1682], ["Si", 0.5, 0.3333, 0.1682], ["Si", 0.6667, 0.6667, 0.1682], ["Si", 0.8333, 0.0, 0.1682], ["Si", 0.6667, 0.1667, 0.1682], ["Si", 0.8333, 0.5, 0.1682], ["Si", 0.0, 0.8333, 0.1682], ["Si", 0.0, 0.3333, 0.1682], ["C", 1.0, 0.5, 0.1821], ["C", 0.1667, 0.8333, 0.1821], ["C", 0.0, 0.0, 0.1821], ["C", 0.1667, 0.3333, 0.1821], ["C", 0.3333, 0.6667, 0.1821], ["C", 0.3333, 0.1667, 0.1821], ["C", 0.5, 0.5, 0.1821], ["C", 0.6667, 0.8333, 0.1821], ["C", 0.5, 1.0, 0.1821], ["C", 0.6667, 0.3333, 0.1821], ["C", 0.8333, 0.6667, 0.1821], ["C", 0.8333, 0.1667, 0.1821], ["Si", 1.0, 0.5, 0.2242], ["Si", 0.1667, 0.8333, 0.2242], ["Si", 0.0, 0.0, 0.2242], ["Si", 0.1667, 0.3333, 0.2242], ["Si", 0.3333, 0.6667, 0.2242], ["Si", 0.3333, 0.1667, 0.2242], ["Si", 0.5, 0.5, 0.2242], ["Si", 0.6667, 0.8333, 0.2242], ["Si", 0.5, 1.0, 0.2242], ["Si", 0.6667, 0.3333, 0.2242], ["Si", 0.8333, 0.6667, 0.2242], ["Si", 0.8333, 0.1667, 0.2242], ["C", 0.1667, 0.6667, 0.2383], ["C", 0.3333, 0.0, 0.2383], ["C", 0.1667, 0.1667, 0.2383], ["C", 0.3333, 0.5, 0.2383], ["C", 0.5, 0.8333, 0.2383], ["C", 0.5, 0.3333, 0.2383], ["C", 0.6667, 0.6667, 0.2383], ["C", 0.8333, 0.0, 0.2383], ["C", 0.6667, 0.1667, 0.2383], ["C", 0.8333, 0.5, 0.2383], ["C", 0.0, 0.8333, 0.2383], ["C", 0.0, 0.3333, 0.2383], ["H", 0.1667, 0.6667, 0.2621], ["H", 0.3333, 0.0, 0.2621], ["H", 0.1667, 0.1667, 0.2621], ["H", 0.3333, 0.5, 0.2621], ["H", 0.5, 0.8333, 0.2621], ["H", 0.5, 0.3333, 0.2621], ["H", 0.6667, 0.6667, 0.2621], ["H", 0.8333, 0.0, 0.2621], ["H", 0.6667, 0.1667, 0.2621], ["H", 0.8333, 0.5, 0.2621], ["H", 0.0, 0.8333, 0.2621], ["H", 0.0, 0.3333, 0.2621], ["O", 0.5932, 0.8851, 0.7387], ["Sc", 0.9981, 0.8244, 0.8638], ["La", 0.2589, 0.9877, 0.9269], ["O", 0.6709, 0.3359, 0.9631], ["Sc", 0.2916, 0.6741, 0.882], ["O", 0.6613, 0.8246, 0.6479], ["O", 0.8285, 0.0729, 0.8086], ["O", 0.2437, 0.348, 0.823], ["O", 0.0504, 0.19, 0.7298], ["Sc", 0.5741, 0.5841, 0.8835], ["O", 0.421, 0.6104, 0.7695], ["O", 0.9983, 0.4845, 0.9625], ["O", 0.5124, 0.4951, 0.6481], ["O", 0.5592, 0.2992, 0.7988], ["Sc", 0.6349, 0.325, 0.8756], ["Sc", 0.0031, 0.3191, 0.9347], ["O", 0.2648, 0.0202, 0.7678], ["Sc", 0.1627, 0.6423, 0.6779], ["O", 0.9784, 0.1547, 0.9067], ["O", 0.159, 0.0367, 0.6967], ["O", 0.8369, 0.1841, 0.6465], ["La", 0.5901, 0.3102, 0.7453], ["O", 0.0607, 0.648, 0.7658], ["La", 0.3025, 0.478, 0.7238], ["Sc", 0.6207, 0.7178, 0.7527], ["O", 0.6659, 0.3258, 0.65], ["O", 0.6572, 0.8388, 0.9635], ["O", 0.8062, 0.4386, 0.7185], ["O", 0.8437, 0.805, 0.697], ["La", 0.1904, 0.272, 0.8737], ["O", 0.067, 0.447, 0.7038], ["Sc", 0.8047, 0.1409, 0.8791], ["O", 0.8393, 0.6754, 0.6465], ["O", 0.3785, 0.384, 0.9097], ["O", 0.153, 0.0378, 0.8574], ["Sc", 0.4967, 0.8396, 0.9352], ["La", 0.5644, 0.8845, 0.8234], ["O", 0.3258, 0.7191, 0.7095], ["O", 0.0864, 0.1135, 0.79], ["O", 0.1529, 0.8163, 0.963], ["O", 0.7827, 0.1588, 0.7022], ["La", 0.8031, 0.0867, 0.7491], ["La", 0.8494, 0.9126, 0.9286], ["O", 0.5276, 0.4145, 0.8558], ["La", 0.393, 0.1547, 0.6758], ["O", 0.9778, 0.2666, 0.8526], ["La", 0.3623, 0.8725, 0.7518], ["Sc", 0.3359, 0.5073, 0.9375], ["O", 0.6741, 0.0066, 0.9125], ["O", 0.5638, 0.0415, 0.7876], ["O", 0.3686, 0.2846, 0.727], ["Sc", 0.5146, 0.3548, 0.9373], ["Sc", 0.8326, 0.3443, 0.6786], ["O", 0.3332, 0.6801, 0.6487], ["Sc", 0.0356, 0.2684, 0.8049], ["La", 0.9252, 0.6065, 0.9296], ["O", 0.8281, 0.6835, 0.9635], ["Sc", 0.8963, 0.9243, 0.7998], ["O", 0.0864, 0.5028, 0.8213], ["La", 0.2984, 0.1462, 0.8107], ["La", 0.9047, 0.7032, 0.736], ["O", 0.1378, 0.4176, 0.7703], ["Sc", 0.6633, 0.1687, 0.9366], ["Sc", 0.2935, 0.5514, 0.8051], ["O", 0.8318, 0.3186, 0.9029], ["O", 0.9942, 0.4966, 0.6481], ["O", 0.517, 0.1937, 0.9112], ["O", 0.4905, 0.4983, 0.9643], ["O", 0.4874, 0.0158, 0.6474], ["O", 0.0179, 0.0098, 0.9636], ["O", 0.8354, 0.1781, 0.9627], ["O", 0.6791, 0.4922, 0.907], ["O", 0.772, 0.7495, 0.8706], ["Sc", 0.9794, 0.457, 0.8594], ["O", 0.1733, 0.8339, 0.6464], ["O", 0.1731, 0.3222, 0.6479], ["Sc", 0.0166, 0.8442, 0.6717], ["O", 0.0171, 0.841, 0.9089], ["O", 0.1599, 0.4777, 0.9037], ["O", 0.3121, 0.7704, 0.8045], ["O", 0.794, 0.4239, 0.8424], ["Sc", 0.1764, 0.1093, 0.7388], ["Sc", 0.6959, 0.2243, 0.8095], ["O", 0.5514, 0.6249, 0.7109], ["O", 0.5027, 0.0058, 0.9627], ["O", 0.471, 0.6729, 0.9089], ["O", 0.3483, 0.8444, 0.907], ["O", 0.4051, 0.6496, 0.8489], ["O", 0.0074, 0.9963, 0.6444], ["O", 0.0655, 0.7294, 0.7005], ["O", 0.4714, 0.0703, 0.7124], ["O", 0.6438, 0.1316, 0.8526], ["O", 0.1659, 0.3469, 0.9629], ["La", 0.999, 0.1568, 0.6794], ["O", 0.3463, 0.6737, 0.9636], ["Sc", 0.1011, 0.6908, 0.8088], ["Sc", 0.6674, 0.6637, 0.6724], ["Sc", 0.9926, 0.4527, 0.746], ["O", 0.6762, 0.7658, 0.8042], ["O", 0.832, 0.3084, 0.7742], ["O", 0.9631, 0.7771, 0.8175], ["O", 0.8542, 0.8836, 0.7577], ["La", 0.6887, 0.5546, 0.8145], ["La", 0.5424, 0.8986, 0.6852], ["O", 0.6819, 0.5564, 0.7629], ["O", 0.0885, 0.6791, 0.8657], ["O", 0.3508, 0.182, 0.9629]]}, "structure_after_r2scan": {"lattice_angstrom": [[9.228, 5.328, 0.0], [-9.228, 5.328, 0.0], [0.0, 0.0, 44.915]], "sites_fractional": [["Si", 0.998, 0.4979, 0.6115], ["Si", 0.1664, 0.8321, 0.6105], ["Si", 0.9986, 0.9958, 0.6088], ["Si", 0.169, 0.3348, 0.6119], ["Si", 0.3327, 0.668, 0.6126], ["Si", 0.3316, 0.1665, 0.6005], ["Si", 0.4992, 0.4996, 0.6117], ["Si", 0.6655, 0.8314, 0.611], ["Si", 0.5018, 0.0023, 0.611], ["Si", 0.6684, 0.3308, 0.6132], ["Si", 0.8325, 0.6648, 0.6099], ["Si", 0.8351, 0.1699, 0.6105], ["C", 0.1658, 0.6656, 0.5971], ["C", 0.3333, 0.9992, 0.5959], ["C", 0.1646, 0.1665, 0.5954], ["C", 0.3342, 0.5013, 0.5975], ["C", 0.4996, 0.8342, 0.5973], ["C", 0.5018, 0.3331, 0.5972], ["C", 0.6657, 0.6655, 0.5963], ["C", 0.8324, 0.9998, 0.5968], ["C", 0.6668, 0.1671, 0.5966], ["C", 0.8311, 0.497, 0.597], ["C", 0.0002, 0.8309, 0.5955], ["C", 0.0027, 0.3345, 0.5965], ["Si", 0.1658, 0.6656, 0.5549], ["Si", 0.3332, 0.9989, 0.5531], ["Si", 0.1654, 0.1669, 0.553], ["Si", 0.3333, 0.5011, 0.5551], ["Si", 0.5003, 0.8334, 0.5549], ["Si", 0.5016, 0.3343, 0.5537], ["Si", 0.6661, 0.6668, 0.5545], ["Si", 0.8323, 0.9994, 0.5546], ["Si", 0.6673, 0.167, 0.5547], ["Si", 0.833, 0.4988, 0.5548], ["Si", 0.9994, 0.8318, 0.554], ["Si", 0.0009, 0.3343, 0.5547], ["C", 0.1667, 0.5, 0.5402], ["C", 0.3333, 0.8333, 0.5402], ["C", 0.1667, 1.0, 0.5402], ["C", 0.3333, 0.3333, 0.5402], ["C", 0.5, 0.6667, 0.5402], ["C", 0.5, 0.1667, 0.5402], ["C", 0.6667, 0.5, 0.5402], ["C", 0.8333, 0.8333, 0.5402], ["C", 0.6667, 1.0, 0.5402], ["C", 0.8333, 0.3333, 0.5402], ["C", 0.0, 0.6667, 0.5402], ["C", 0.0, 0.1667, 0.5402], ["Si", 0.1667, 0.5, 0.498], ["Si", 0.3333, 0.8333, 0.498], ["Si", 0.1667, 1.0, 0.498], ["Si", 0.3333, 0.3333, 0.498], ["Si", 0.5, 0.6667, 0.498], ["Si", 0.5, 0.1667, 0.498], ["Si", 0.6667, 0.5, 0.498], ["Si", 0.8333, 0.8333, 0.498], ["Si", 0.6667, 1.0, 0.498], ["Si", 0.8333, 0.3333, 0.498], ["Si", 0.0, 0.6667, 0.498], ["Si", 0.0, 0.1667, 0.498], ["C", 0.1667, 0.6667, 0.484], ["C", 0.3333, 0.0, 0.484], ["C", 0.1667, 0.1667, 0.484], ["C", 0.3333, 0.5, 0.484], ["C", 0.5, 0.8333, 0.484], ["C", 0.5, 0.3333, 0.484], ["C", 0.6667, 0.6667, 0.484], ["C", 0.8333, 0.0, 0.484], ["C", 0.6667, 0.1667, 0.484], ["C", 0.8333, 0.5, 0.484], ["C", 0.0, 0.8333, 0.484], ["C", 0.0, 0.3333, 0.484], ["Si", 0.1667, 0.6667, 0.442], ["Si", 0.3333, 0.0, 0.442], ["Si", 0.1667, 0.1667, 0.442], ["Si", 0.3333, 0.5, 0.442], ["Si", 0.5, 0.8333, 0.442], ["Si", 0.5, 0.3333, 0.442], ["Si", 0.6667, 0.6667, 0.442], ["Si", 0.8333, 0.0, 0.442], ["Si", 0.6667, 0.1667, 0.442], ["Si", 0.8333, 0.5, 0.442], ["Si", 0.0, 0.8333, 0.442], ["Si", 0.0, 0.3333, 0.442], ["C", 1.0, 0.5, 0.4281], ["C", 0.1667, 0.8333, 0.4281], ["C", 0.0, 0.0, 0.4281], ["C", 0.1667, 0.3333, 0.4281], ["C", 0.3333, 0.6667, 0.4281], ["C", 0.3333, 0.1667, 0.4281], ["C", 0.5, 0.5, 0.4281], ["C", 0.6667, 0.8333, 0.4281], ["C", 0.5, 1.0, 0.4281], ["C", 0.6667, 0.3333, 0.4281], ["C", 0.8333, 0.6667, 0.4281], ["C", 0.8333, 0.1667, 0.4281], ["Si", 1.0, 0.5, 0.3859], ["Si", 0.1667, 0.8333, 0.3859], ["Si", 0.0, 0.0, 0.3859], ["Si", 0.1667, 0.3333, 0.3859], ["Si", 0.3333, 0.6667, 0.3859], ["Si", 0.3333, 0.1667, 0.3859], ["Si", 0.5, 0.5, 0.3859], ["Si", 0.6667, 0.8333, 0.3859], ["Si", 0.5, 1.0, 0.3859], ["Si", 0.6667, 0.3333, 0.3859], ["Si", 0.8333, 0.6667, 0.3859], ["Si", 0.8333, 0.1667, 0.3859], ["C", 0.1667, 0.6667, 0.3719], ["C", 0.3333, 0.0, 0.3719], ["C", 0.1667, 0.1667, 0.3719], ["C", 0.3333, 0.5, 0.3719], ["C", 0.5, 0.8333, 0.3719], ["C", 0.5, 0.3333, 0.3719], ["C", 0.6667, 0.6667, 0.3719], ["C", 0.8333, 0.0, 0.3719], ["C", 0.6667, 0.1667, 0.3719], ["C", 0.8333, 0.5, 0.3719], ["C", 0.0, 0.8333, 0.3719], ["C", 0.0, 0.3333, 0.3719], ["H", 0.1667, 0.6667, 0.348], ["H", 0.3333, 0.0, 0.348], ["H", 0.1667, 0.1667, 0.348], ["H", 0.3333, 0.5, 0.348], ["H", 0.5, 0.8333, 0.348], ["H", 0.5, 0.3333, 0.348], ["H", 0.6667, 0.6667, 0.348], ["H", 0.8333, 0.0, 0.348], ["H", 0.6667, 0.1667, 0.348], ["H", 0.8333, 0.5, 0.348], ["H", 0.0, 0.8333, 0.348], ["H", 0.0, 0.3333, 0.348], ["Si", 0.0004, 0.4966, 0.9992], ["Si", 0.1621, 0.8278, 0.9993], ["Si", 0.0043, 0.0015, 0.9996], ["Si", 0.1662, 0.3333, 0.0001], ["Si", 0.3337, 0.6672, 0.0002], ["Si", 0.3351, 0.1684, 0.9994], ["Si", 0.4993, 0.5006, 0.0008], ["Si", 0.6644, 0.8332, 0.9999], ["Si", 0.4979, 0.9996, 0.0], ["Si", 0.6689, 0.335, 0.0], ["Si", 0.8319, 0.6706, 0.9996], ["Si", 0.8334, 0.166, 0.9999], ["C", 0.1657, 0.6638, 0.0135], ["C", 0.3308, 0.9985, 0.013], ["C", 0.1692, 0.1689, 0.0136], ["C", 0.3324, 0.4999, 0.0141], ["C", 0.499, 0.8345, 0.0141], ["C", 0.5019, 0.3343, 0.0138], ["C", 0.665, 0.6673, 0.014], ["C", 0.8342, 0.9998, 0.0132], ["C", 0.6663, 0.1665, 0.0134], ["C", 0.8352, 0.5023, 0.0129], ["C", 0.9997, 0.8334, 0.0141], ["C", 0.9992, 0.3314, 0.014], ["Si", 0.1662, 0.6659, 0.0557], ["Si", 0.3325, 0.9995, 0.0556], ["Si", 0.1672, 0.1671, 0.0558], ["Si", 0.3329, 0.4998, 0.0561], ["Si", 0.4997, 0.8335, 0.056], ["Si", 0.5003, 0.3334, 0.056], ["Si", 0.6665, 0.6669, 0.056], ["Si", 0.8335, 0.9999, 0.0556], ["Si", 0.6665, 0.1664, 0.0559], ["Si", 0.8339, 0.5007, 0.0556], ["Si", 0.9999, 0.8333, 0.0558], ["Si", 0.9999, 0.3329, 0.056], ["C", 0.1667, 0.5, 0.07], ["C", 0.3333, 0.8333, 0.07], ["C", 0.1667, 1.0, 0.07], ["C", 0.3333, 0.3333, 0.07], ["C", 0.5, 0.6667, 0.07], ["C", 0.5, 0.1667, 0.07], ["C", 0.6667, 0.5, 0.07], ["C", 0.8333, 0.8333, 0.07], ["C", 0.6667, 1.0, 0.07], ["C", 0.8333, 0.3333, 0.07], ["C", 0.0, 0.6667, 0.07], ["C", 0.0, 0.1667, 0.07], ["Si", 0.1667, 0.5, 0.1121], ["Si", 0.3333, 0.8333, 0.1121], ["Si", 0.1667, 1.0, 0.1121], ["Si", 0.3333, 0.3333, 0.1121], ["Si", 0.5, 0.6667, 0.1121], ["Si", 0.5, 0.1667, 0.1121], ["Si", 0.6667, 0.5, 0.1121], ["Si", 0.8333, 0.8333, 0.1121], ["Si", 0.6667, 1.0, 0.1121], ["Si", 0.8333, 0.3333, 0.1121], ["Si", 0.0, 0.6667, 0.1121], ["Si", 0.0, 0.1667, 0.1121], ["C", 0.1667, 0.6667, 0.1262], ["C", 0.3333, 0.0, 0.1262], ["C", 0.1667, 0.1667, 0.1262], ["C", 0.3333, 0.5, 0.1262], ["C", 0.5, 0.8333, 0.1262], ["C", 0.5, 0.3333, 0.1262], ["C", 0.6667, 0.6667, 0.1262], ["C", 0.8333, 0.0, 0.1262], ["C", 0.6667, 0.1667, 0.1262], ["C", 0.8333, 0.5, 0.1262], ["C", 0.0, 0.8333, 0.1262], ["C", 0.0, 0.3333, 0.1262], ["Si", 0.1667, 0.6667, 0.1682], ["Si", 0.3333, 0.0, 0.1682], ["Si", 0.1667, 0.1667, 0.1682], ["Si", 0.3333, 0.5, 0.1682], ["Si", 0.5, 0.8333, 0.1682], ["Si", 0.5, 0.3333, 0.1682], ["Si", 0.6667, 0.6667, 0.1682], ["Si", 0.8333, 0.0, 0.1682], ["Si", 0.6667, 0.1667, 0.1682], ["Si", 0.8333, 0.5, 0.1682], ["Si", 0.0, 0.8333, 0.1682], ["Si", 0.0, 0.3333, 0.1682], ["C", 1.0, 0.5, 0.1821], ["C", 0.1667, 0.8333, 0.1821], ["C", 0.0, 0.0, 0.1821], ["C", 0.1667, 0.3333, 0.1821], ["C", 0.3333, 0.6667, 0.1821], ["C", 0.3333, 0.1667, 0.1821], ["C", 0.5, 0.5, 0.1821], ["C", 0.6667, 0.8333, 0.1821], ["C", 0.5, 1.0, 0.1821], ["C", 0.6667, 0.3333, 0.1821], ["C", 0.8333, 0.6667, 0.1821], ["C", 0.8333, 0.1667, 0.1821], ["Si", 1.0, 0.5, 0.2242], ["Si", 0.1667, 0.8333, 0.2242], ["Si", 0.0, 0.0, 0.2242], ["Si", 0.1667, 0.3333, 0.2242], ["Si", 0.3333, 0.6667, 0.2242], ["Si", 0.3333, 0.1667, 0.2242], ["Si", 0.5, 0.5, 0.2242], ["Si", 0.6667, 0.8333, 0.2242], ["Si", 0.5, 1.0, 0.2242], ["Si", 0.6667, 0.3333, 0.2242], ["Si", 0.8333, 0.6667, 0.2242], ["Si", 0.8333, 0.1667, 0.2242], ["C", 0.1667, 0.6667, 0.2383], ["C", 0.3333, 0.0, 0.2383], ["C", 0.1667, 0.1667, 0.2383], ["C", 0.3333, 0.5, 0.2383], ["C", 0.5, 0.8333, 0.2383], ["C", 0.5, 0.3333, 0.2383], ["C", 0.6667, 0.6667, 0.2383], ["C", 0.8333, 0.0, 0.2383], ["C", 0.6667, 0.1667, 0.2383], ["C", 0.8333, 0.5, 0.2383], ["C", 0.0, 0.8333, 0.2383], ["C", 0.0, 0.3333, 0.2383], ["H", 0.1667, 0.6667, 0.2621], ["H", 0.3333, 0.0, 0.2621], ["H", 0.1667, 0.1667, 0.2621], ["H", 0.3333, 0.5, 0.2621], ["H", 0.5, 0.8333, 0.2621], ["H", 0.5, 0.3333, 0.2621], ["H", 0.6667, 0.6667, 0.2621], ["H", 0.8333, 0.0, 0.2621], ["H", 0.6667, 0.1667, 0.2621], ["H", 0.8333, 0.5, 0.2621], ["H", 0.0, 0.8333, 0.2621], ["H", 0.0, 0.3333, 0.2621], ["O", 0.5883, 0.8745, 0.7379], ["Sc", 0.9923, 0.8148, 0.8643], ["La", 0.2562, 0.9819, 0.9275], ["O", 0.67, 0.3324, 0.9629], ["Sc", 0.287, 0.6666, 0.8823], ["O", 0.6598, 0.821, 0.6478], ["O", 0.8237, 0.0536, 0.8108], ["O", 0.2381, 0.337, 0.8224], ["O", 0.0468, 0.1858, 0.7301], ["Sc", 0.5696, 0.5739, 0.8837], ["O", 0.4162, 0.6178, 0.7699], ["O", 0.997, 0.4803, 0.9624], ["O", 0.5092, 0.4923, 0.6474], ["O", 0.5566, 0.2858, 0.7992], ["Sc", 0.6307, 0.3146, 0.8757], ["Sc", 0.0012, 0.3123, 0.9348], ["O", 0.2802, 0.0295, 0.7671], ["Sc", 0.1566, 0.6285, 0.6782], ["O", 0.9758, 0.1478, 0.9065], ["O", 0.1488, 0.0222, 0.6979], ["O", 0.8383, 0.1831, 0.6465], ["La", 0.5667, 0.284, 0.7459], ["O", 0.0488, 0.6335, 0.7658], ["La", 0.2973, 0.4696, 0.7247], ["Sc", 0.6144, 0.7069, 0.7528], ["O", 0.6656, 0.323, 0.6499], ["O", 0.6558, 0.8345, 0.9636], ["O", 0.796, 0.4134, 0.7209], ["O", 0.8369, 0.7957, 0.6971], ["La", 0.1863, 0.2659, 0.8736], ["O", 0.0601, 0.4342, 0.7034], ["Sc", 0.8016, 0.1303, 0.8789], ["O", 0.8355, 0.6723, 0.6461], ["O", 0.3767, 0.379, 0.9096], ["O", 0.1447, 0.0294, 0.8569], ["Sc", 0.4937, 0.8337, 0.9353], ["La", 0.5595, 0.8722, 0.8227], ["O", 0.3173, 0.7094, 0.7099], ["O", 0.0797, 0.1016, 0.7884], ["O", 0.1518, 0.8119, 0.9632], ["O", 0.7767, 0.1423, 0.7018], ["La", 0.799, 0.0727, 0.7491], ["La", 0.8465, 0.9055, 0.9293], ["O", 0.523, 0.4038, 0.8557], ["La", 0.3747, 0.1229, 0.6749], ["O", 0.973, 0.2576, 0.8521], ["La", 0.3586, 0.8592, 0.753], ["Sc", 0.3338, 0.5019, 0.9378], ["O", 0.6709, 0.9997, 0.9125], ["O", 0.5691, 0.035, 0.7859], ["O", 0.359, 0.2764, 0.727], ["Sc", 0.512, 0.3483, 0.9375], ["Sc", 0.8264, 0.3325, 0.6785], ["O", 0.3297, 0.6768, 0.6487], ["Sc", 0.026, 0.2571, 0.8043], ["La", 0.9229, 0.5996, 0.9297], ["O", 0.8264, 0.6793, 0.9632], ["Sc", 0.8911, 0.9099, 0.8002], ["O", 0.0836, 0.4942, 0.8218], ["La", 0.2936, 0.1397, 0.8112], ["La", 0.8876, 0.6787, 0.735], ["O", 0.1418, 0.4144, 0.7703], ["Sc", 0.6611, 0.1627, 0.9368], ["Sc", 0.2867, 0.5412, 0.8054], ["O", 0.828, 0.31, 0.9025], ["O", 0.9901, 0.4928, 0.648], ["O", 0.5128, 0.1854, 0.9113], ["O", 0.4893, 0.4936, 0.9641], ["O", 0.4885, 0.0104, 0.647], ["O", 0.0163, 0.0076, 0.9636], ["O", 0.8333, 0.1732, 0.9627], ["O", 0.6763, 0.4833, 0.9068], ["O", 0.7678, 0.7399, 0.871], ["Sc", 0.975, 0.4474, 0.8601], ["O", 0.1777, 0.8453, 0.6467], ["O", 0.1718, 0.318, 0.6476], ["Sc", 0.0082, 0.835, 0.6719], ["O", 0.0141, 0.8339, 0.909], ["O", 0.1565, 0.4697, 0.9039], ["O", 0.303, 0.767, 0.8051], ["O", 0.7905, 0.4135, 0.8425], ["Sc", 0.1688, 0.1004, 0.7397], ["Sc", 0.6951, 0.2137, 0.8102], ["O", 0.5466, 0.6175, 0.7105], ["O", 0.5001, 0.0009, 0.9626], ["O", 0.4681, 0.6665, 0.9088], ["O", 0.3422, 0.8358, 0.9075], ["O", 0.397, 0.6388, 0.8487], ["O", 0.009, 0.9946, 0.6446], ["O", 0.0488, 0.7089, 0.699], ["O", 0.4615, 0.0582, 0.7115], ["O", 0.6385, 0.1195, 0.8525], ["O", 0.1641, 0.3424, 0.9629], ["La", 0.9975, 0.1529, 0.6795], ["O", 0.3446, 0.6687, 0.9636], ["Sc", 0.0917, 0.6777, 0.8089], ["Sc", 0.6619, 0.6564, 0.6718], ["Sc", 0.9872, 0.4375, 0.7467], ["O", 0.6702, 0.7524, 0.8041], ["O", 0.8519, 0.2919, 0.7783], ["O", 0.9553, 0.7636, 0.8179], ["O", 0.8468, 0.8666, 0.7579], ["La", 0.6827, 0.5421, 0.8147], ["La", 0.5376, 0.8867, 0.6855], ["O", 0.6654, 0.5379, 0.7628], ["O", 0.0801, 0.6673, 0.8669], ["O", 0.3485, 0.177, 0.9629]]}, "definitions": "The barrier for holes is the channel's valence edge less the insulator's, and that for electrons is the insulator's conduction edge less the channel's. By our own rule, the glass's valence edge passes over one filled level for every 20 anions, which in oxides usually puts it 0.2 to 0.7 eV under the highest, and with nitrogen can put it further. Its conduction edge passes over up to as many empty levels that are spread over fewer than ten atoms.", "run_times": ["r²SCAN and HSE06 on the channel's crystal (8 atoms): 8 s on 16 vCPUs (Intel Xeon).", "melt, quench and vibrations of the glass with PET-MAD, 6 runs (100 atoms): 1,692 to 2,012 s each on 4 vCPUs (AMD EPYC).", "r²SCAN relaxation of the glass in the DFT code, 6 runs (100 atoms): 200 to 399 s each on 16 vCPUs (AMD EPYC, Intel Xeon).", "levels of the glass in the DFT code, once with HSE06 and twice with dielectric-dependent PBE0, 6 runs (100 atoms): 235 to 506 s each on 16 vCPUs (AMD EPYC, Intel Xeon).", "melt and quench of the insulator on the channel with PET-MAD, 10 runs (275 atoms): 928 to 2,354 s each on 16 vCPUs (AMD EPYC, Intel Xeon).", "r²SCAN relaxation of the stack in the DFT code, 10 runs (371 atoms): 235 to 701 s each on 16 vCPUs (AMD EPYC, Intel Xeon)."]}